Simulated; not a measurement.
{"formula": "Hf2InN", "space_group": "R-3m", "property": "Bader charges", "method": {"name": "r²SCAN, with Bader's analysis of the density", "program": "our DFT code", "known_error": "In our tests on over 100 crystals, our DFT code's and VASP's mean charges of an element differed by 0.01 e in the median, and by about 0.3 e at most, in perchlorates, where our DFT code's match a calculation with all the electrons."}, "notes": ["A Bader charge is not an oxidation state: in a salt it's usually smaller, and in an alloy it also counts how the atoms share the space.", "Our own script averages the atoms' charges, and gives any maximum of the density on a bond between two like atoms of a non-metal or metalloid to those atoms.", "Electrons between the atoms, as in an electride, count as an atom's unless the density has a maximum there.", "The values leave out spin–orbit coupling."], "caution": "The crystal's structure or ground state is in some doubt; see the notes after the results.", "values": {"mean_charges_e": {"Hf": 1.47, "In": -0.91, "N": -2.02}, "mean_basin_volumes_Å3": {"Hf": 14.6, "In": 25.8, "N": 12.0}}, "structure": {"cell": {"a": 3.226, "c": 22.306}, "sites": [["Hf", "6c", 0, 0, 0.2229], ["In", "3a", 0, 0, 0], ["N", "3b", 0, 0, 0.5]], "relaxed_in": "r²SCAN", "starting_structure": "a calculated one from the Alexandria database"}, "ground_state": {"method": "r²SCAN", "program": "our DFT code", "energy_above_hull_meV_per_atom": 43, "magnetic_order": "none"}, "notes_on_the_results": {"notes": ["The remaining notes are on the crystal's structure and ground state.", "The crystal lies 43 meV per atom above another structure of this formula, one built by analogy with a form of Zr₂InN, in space group P6_3/mmc."]}, "run_times": {"this_property": ["Our DFT code, r²SCAN single point with Bader charges (4 atoms, 3,267 k-points): 29 s on 4 vCPUs (AMD EPYC)."]}}